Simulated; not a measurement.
{"formula": "Sr4Sb2O", "space_group": "I4/mmm", "property": "Seebeck coefficient against doping and temperature", "of": {"carriers": "holes"}, "method": {"name": "Boltzmann equation at a constant relaxation time, on r²SCAN's bands with spin–orbit coupling and without rVV10", "program": "The DFT code and BoltzTraP2 26.3.1", "known_error": "In our only tests with gaps over 1 eV in r²SCAN, on three oxides and TiCoSb, whose gaps reach 2.2 eV, it fell short of all 14 measured coefficients, typically by a third. Our checks add no k-points between the lines that a note describes, so a value can occasionally be off by several times what they show, above all where many bands cross near an edge, as in a supercell."}, "notes": ["Each mass is that of one parabolic band with as many holes and the same conductivity or Seebeck coefficient.", "The values without an axis are for grains of all orientations side by side.", "While one sign of carrier conducts, the coefficient depends on how the relaxation time changes with energy, and not on its length. The second set of values has scattering in proportion to the density of states, which in doped crystals missed measurements by more, nearly always falling short, and sometimes had the wrong sign.", "The highest power factor is sought among the dopings of 10¹⁷ to 10²¹ per cm³ that give the coefficient the carriers' own sign, and leave the Fermi level within 0.5 eV of the gap.", "Doping only moves the Fermi level in the static crystal's bands, which is crude at 10²¹ per cm³. Phonon drag and polarons are left out, and whether the crystal can be so doped or so heated isn't calculated.", "The remaining notes are on the crystal's structure and ground state.", "The gap in r²SCAN+rVV10 is typically 20 to 30% too narrow, by our tests.", "With spin–orbit coupling a gap in r²SCAN+rVV10 is usually too narrow, so it needn't be nearer the real one than the gap without."], "structure": {"cell": {"a": 4.957, "c": 17.214}, "sites": [["Sr", "4c", 0, 0.5, 0], ["Sr", "4e", 0, 0, 0.1682], ["Sb", "4e", 0, 0, 0.362], ["O", "2a", 0, 0, 0]], "relaxed_in": "r²SCAN+rVV10", "starting_structure": "a guess, made by putting other elements into another crystal's structure, and relaxing or resizing it with learned potentials"}, "values": {"net_doping_per_cm3": [1e+18, 1e+19, 1e+20, 1e+21], "seebeck_coefficient_microvolt_per_K": {"300 K": [449, 261, 110, 23], "600 K": [557, 361, 178, 48], "900 K": [610, 416, 225, 74]}, "seebeck_coefficient_with_scattering_by_density_of_states_microvolt_per_K": {"300 K": [358, 177, 62, -5], "600 K": [478, 284, 117, -3], "900 K": [529, 344, 159, 10]}, "seebeck_coefficient_by_axis_microvolt_per_K": {"a": {"300 K": [444, 257, 110, 24], "600 K": [556, 360, 178, 50], "900 K": [611, 417, 227, 79]}, "c": {"300 K": [480, 286, 110, 17], "600 K": [564, 367, 177, 31], "900 K": [607, 412, 218, 46]}}, "conductivity_over_relaxation_time_1e18_per_ohm_m_s": {"300 K": [0.058, 0.56, 5.0, 30], "600 K": [0.049, 0.49, 4.5, 28], "900 K": [0.042, 0.42, 3.9, 26]}, "conductivity_over_relaxation_time_by_axis_1e18_per_ohm_m_s": {"a": {"300 K": [0.075, 0.72, 6.4, 38], "600 K": [0.063, 0.62, 5.8, 36], "900 K": [0.053, 0.53, 5.0, 33]}, "c": {"300 K": [0.022, 0.23, 2.4, 13], "600 K": [0.022, 0.22, 2.1, 12], "900 K": [0.019, 0.19, 1.8, 10]}}, "undoped_seebeck_coefficient_microvolt_per_K": {"600 K": -319, "900 K": -232}, "undoped_seebeck_coefficient_with_scattering_by_density_of_states_microvolt_per_K": {"600 K": -797, "900 K": -558}, "undoped_seebeck_coefficient_by_axis_microvolt_per_K": {"a": {"600 K": -344, "900 K": -249}, "c": {"600 K": -134, "900 K": -115}}, "undoped_conductivity_over_relaxation_time_1e18_per_ohm_m_s": {"600 K": 5.1e-05, "900 K": 0.0039}, "undoped_conductivity_over_relaxation_time_by_axis_1e18_per_ohm_m_s": {"a": {"600 K": 6.7e-05, "900 K": 0.0051}, "c": {"600 K": 1.8e-05, "900 K": 0.0014}}, "undoped_carriers_of_each_sign_per_cm3": {"600 K": 350000000000000.0, "900 K": 3.1e+16}, "fermi_level_below_the_valence_band_top_eV": {"300 K": [-0.06, 0.0, 0.1, 0.35], "600 K": [-0.2, -0.07, 0.07, 0.34], "900 K": [-0.36, -0.18, 0.02, 0.31]}, "conductivity_mass_in_electron_masses": {"300 K": [0.49, 0.5, 0.56, 0.95], "600 K": [0.58, 0.58, 0.62, 1.0], "900 K": [0.67, 0.68, 0.72, 1.1]}, "seebeck_mass_in_electron_masses": {"300 K": [0.71, 0.74, 0.87, 0.77], "600 K": [0.82, 0.83, 0.85, 0.8], "900 K": [0.85, 0.85, 0.86, 0.86]}, "highest_power_factor_over_relaxation_time_1e10_W_per_m_K2_s": {"300 K": 6.2, "600 K": 15, "900 K": 22}, "doping_at_that_power_factor_per_cm3": {"300 K": 8e+19, "600 K": 1e+20, "900 K": 2e+20}, "seebeck_coefficient_at_that_power_factor_microvolt_per_K": {"300 K": 123, "600 K": 153, "900 K": 164}, "gap_of_these_bands_eV": 1.15}, "ground_state": {"method": "r²SCAN+rVV10", "program": "dft", "energy_above_hull_meV_per_atom": 0, "magnetic_order": "none"}, "notes_on_the_results": {"notes": ["The bands have a gap of 1.15 eV, against a gap of 1.32 eV without spin–orbit coupling.", "Within 0.3 eV of their top, the valence bands have maxima at Γ (one valley) and at Γ (one valley, 0.04 eV lower).", "The sums count the calculated bands' states within 1.2 eV of the band edges, with BoltzTraP2's limit on the Fermi function's argument (fd._FD_XMAX) set to 60. For the second set, our script finds the mean squared velocity at each energy in bins of 0.005 meV, on up to eight randomly shifted k-meshes.", "BoltzTraP2 interpolated the bands from 194 k-points that symmetry leaves distinct, and misses further points near the edges by about 1 meV. The crystal's lattice planes lie up to 8.6 Å apart, so each k-point near a band edge was put on a line of 12 across the zone, at right angles to those planes. As a check, the sums were repeated with lines of half as many, and with a Fourier series that is smoother from one line to the next, each time with other random shifts. That changes the given tables of Seebeck coefficients and conductivities by 2% or less, with a coefficient's size taken as at least 86 μV/K and at most 500.", "At 900 K and light doping, the undoped crystal's own electrons and holes shrink the second set's values. Those values then hang on the gap.", "The undoped values hang on the gap, and the coefficient above all on the assumption that electrons and holes have the same relaxation time. At 600 and 900 K they hold only for a perfect crystal, since a real one's defects can outnumber so few carriers. At 300 K so few carriers cross the gap that they aren't given.", "The remaining notes are on the crystal's structure and ground state.", "The crystal's relaxation began in space group I4mm with 7 atoms in the primitive cell, and ended within 0.03 Å of the higher symmetry of space group I4/mmm."]}, "run_times": {"this_property": ["r²SCAN single point, 2 runs (7 atoms): 10 s (75 k-points) and 18 s (243 k-points) on 4 vCPUs (AMD EPYC).", "r²SCAN single point with band energies, 4 runs (7 atoms, 75 k-points): from 7 s (bands at 13 k-points) to 19 s (bands at 50 k-points) on 4 vCPUs (AMD EPYC), summing to 45 s.", "r²SCAN+SOC single point with band energies, 3 runs (7 atoms, 75 k-points): from 12 s (bands at 30 k-points) to 15 s (bands at 38 k-points) on 16 vCPUs (AMD EPYC), summing to 41 s.", "r²SCAN+SOC single point with band energies (7 atoms, 75 k-points, bands at 113 k-points): 3.4 min on 4 vCPUs (Intel Xeon).", "BoltzTraP2, band interpolation and Boltzmann transport, 3 runs (7 atoms, 18 bands): from 17 s to 21 s (both of those: 194 irreducible k-points) on 4 vCPUs (AMD EPYC), summing to 56 s.", "BoltzTraP2, band interpolation and search for valleys (7 atoms, 18 bands, 87 irreducible k-points): 2 s on 4 vCPUs (Intel Xeon).", "Together these used 33 vCPU-minutes."]}}